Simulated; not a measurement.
{"formula": "LaIr5Si2", "space_group": "Immm", "property": "Bader charges", "method": {"name": "r²SCAN, with Bader's analysis of the density", "program": "our DFT code", "known_error": "In our tests on over 100 crystals, our DFT code's and VASP's mean charges of an element differed by 0.01 e in the median, and by about 0.3 e at most, in perchlorates, where our DFT code's match a calculation with all the electrons."}, "notes": ["A Bader charge is not an oxidation state: in a salt it's usually smaller, and in an alloy it also counts how the atoms share the space.", "Our own script averages the atoms' charges, and gives any maximum of the density on a bond between two like atoms of a non-metal or metalloid to those atoms.", "Electrons between the atoms, as in an electride, count as an atom's unless the density has a maximum there.", "The values leave out spin–orbit coupling."], "structure": {"cell": {"a": 3.908, "b": 6.881, "c": 9.669}, "sites": [["La", "2a", 0, 0, 0], ["Ir", "2d", 0.5, 0, 0.5], ["Ir", "8l", 0, 0.1978, 0.3526], ["Si", "4j", 0.5, 0, 0.2593]], "relaxed_in": "r²SCAN", "starting_structure": "a calculated one from the Alexandria database"}, "values": {"mean_charges_e": {"La": 1.66, "Ir": -0.93, "Si": 1.5}, "mean_basin_volumes_Å3": {"La": 18.9, "Ir": 19.0, "Si": 8.1}}, "ground_state": {"method": "r²SCAN", "program": "our DFT code", "energy_above_hull_meV_per_atom": 52, "magnetic_order": "none"}, "run_times": {"this_property": ["Our DFT code, r²SCAN single point with Bader charges (8 atoms, 675 k-points): 52 s on 4 vCPUs (AMD EPYC)."]}}